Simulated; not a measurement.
{"formula": "Ba3BiN", "space_group": "P6_3/mmc", "property": "electric field gradients and quadrupole couplings", "method": {"name": "r²SCAN+rVV10", "program": "dft", "known_error": "In our tests on 74 crystals, 83 quadrupole couplings of various elements lay typically 10% from the measured ones, and within 25% four times in five, though small ones can be far off."}, "notes": ["The gradients are for atoms at rest. Vzz is the tensor's principal value of largest size. A coupling is the size of eQVzz/h, for the isotope's tabulated quadrupole moment Q (Stone, IAEA, INDC(NDS)-0833, 2021, and for Bi arXiv:2503.19488). The gradients are calculated with harder PAW data than usual, which can change the gradients at elements other than Bi by about a tenth.", "Spin–orbit coupling is left out, which can move the gradients at and beside Bi. In our tests it moved some heavy elements' by next to nothing, and Bi's in Bi₂Se₃ by over half.", "The remaining notes are on the crystal's structure and ground state.", "Without spin–orbit coupling, the gap in r²SCAN+rVV10 of a compound of Pb, Bi or Po can be far wider than the real one, as it is in PbTe and Bi₂Te₃.", "With spin–orbit coupling a gap in r²SCAN+rVV10 is usually too narrow, so it needn't be nearer the real one than the gap without."], "caution": "The crystal's structure or ground state is in some doubt; see the notes after the results.", "structure": {"cell": {"a": 7.616, "c": 6.667}, "sites": [["Ba", "6h", 0.8413, 0.6826, 0.25], ["Bi", "2c", "1/3", "2/3", 0.25], ["N", "2a", 0, 0, 0]], "relaxed_in": "r²SCAN+rVV10", "starting_structure": "a calculated one from the Materials Project"}, "values": {"sites": {"Ba": {"Vzz_1e21_V_per_m2": 6.98, "asymmetry": 0.64, "isotope": "137Ba", "quadrupole_coupling_size_MHz": 39.8, "highest_NQR_line_MHz": 21.2}, "Bi": {"Vzz_1e21_V_per_m2": 8.23, "asymmetry": 0.0, "Vzz_axis": "along c", "isotope": "209Bi", "quadrupole_coupling_size_MHz": 83.9, "highest_NQR_line_MHz": 14.0}, "N": {"Vzz_1e21_V_per_m2": -0.75, "asymmetry": 0.0, "isotope": "14N", "quadrupole_coupling_size_MHz": 0.37, "highest_NQR_line_MHz": 0.278}}}, "ground_state": {"method": "r²SCAN+rVV10", "program": "dft", "energy_above_hull_meV_per_atom": 0, "magnetic_order": "none"}, "notes_on_the_results": {"notes": ["By Löwdin's projections, Bi's p orbital along the axis of Vzz holds 1.33 electrons, and the two across it 1.30 each on average. These counts move charge from anions to cations, so they compare only between sites with like neighbours, and to about 0.03 electron. So small an imbalance says little about the gradient.", "The remaining notes are on the crystal's structure and ground state.", "Learned potentials relaxed some other structures of this formula and put them higher, and DFT didn't calculate them, so one may still be lower."]}, "run_times": {"this_property": ["r²SCAN+rVV10 single point with electric field gradients (10 atoms, 150 k-points, 800 eV cutoff): 23 s on 4 vCPUs (AMD EPYC).", "r²SCAN+rVV10 single point (10 atoms, 150 k-points): 21 s on 4 vCPUs (AMD EPYC).", "Together these used 2.9 vCPU-minutes."]}}